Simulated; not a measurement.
{"formula": "CaSnTeO6", "space_group": "P-31c", "property": "surface energy and band edges", "of": {"face": "(1 0 -1 3)", "terminations": ["O, with O at 0.72 Å, TeO at 0.83 Å and O at 1.40 Å beneath it as cut", "O, with Ca at 0.59 Å, O at 0.72 Å, TeO at 0.83 Å and O at 1.40 Å beneath it as cut"]}, "method": {"name": "r²SCAN on a slab", "program": "dft"}, "notes": ["The cut isn't flat, but goes round some atoms.", "The cut breaks 7.8 Ca–O (2.40 Å), 2.2 Sn–O (2.07 Å) and 2.2 Te–O (1.93 Å) bonds per nm², for the two new faces together.", "The slab's two sides differ, so its energy and stress are their means, and any pair of numbers is in the order of the terminations.", "The slab is bare and stoichiometric. A learned potential (PET-OMat) chose its cut.", "The values leave out spin–orbit coupling.", "The remaining notes are on the crystal's structure and ground state.", "The gap in r²SCAN is typically 20 to 30% too narrow, by our tests."], "caution": "Some of these results are doubtful; see the notes after them.", "structure": {"cell": {"a": 5.285, "c": 9.99}, "sites": [["Ca", "2b", 0, 0, 0], ["Sn", "2c", "1/3", "2/3", 0.25], ["Te", "2d", "2/3", "1/3", 0.25], ["O", "12i", 0.0191, 0.3767, 0.6413]], "relaxed_in": "r²SCAN", "starting_structure": "a calculated one from the Alexandria database", "slab": {"atoms": 108, "thickness_A": 16.2, "surface_cell": {"a": 5.29, "b": 17.19, "gamma": 81.2}}}, "values": {"mean_surface_energy_J_per_m2": null, "ionisation_energy_eV": null, "electron_affinity_eV": null}, "ground_state": {"method": "r²SCAN", "program": "dft", "energy_above_hull_meV_per_atom": 0, "magnetic_order": "none"}, "notes_on_the_results": {"notes": ["As cut, the slab has an electric field inside, from a polar cut or from charge that passes between its sides, and it wasn't relaxed. Another termination of this face needn't have one. Such a field tilts a slab's levels, and makes its energy depend on its thickness. So its figures are unreliable, and none is given as a value."], "on_the_method": {"known_error": "None applies, since it gives no value."}}, "run_times": {"this_property": ["The learned potential PET-OMat, first guess at the structure, which DFT may not use (18 atoms): 12 s on 4 vCPUs (AMD EPYC).", "The learned potential PET-OMat, screening and relaxations of candidate slabs, 4 runs (at most 128 atoms): from 1.8 min (1 face) to 8.4 min (13 faces) on 16 vCPUs, summing to 15 min.", "r²SCAN relaxation in a fixed cell, 6 runs (cell with vacuum): from 22 s (54 atoms, 8 k-points, 7 steps) to 2.6 min (108 atoms, 8 k-points, 5 steps) on 16 vCPUs, summing to 6.7 min.", "r²SCAN single point, 15 runs: from 7 s (36 atoms, 36 k-points) to 18 min (108 atoms, 44 k-points, cell with vacuum) on 16 vCPUs, summing to 39 min.", "r²SCAN single point, 3 runs (18 atoms): from 21 s (64 k-points) to 44 s (144 k-points) on 4 vCPUs (Intel Xeon), summing to 95 s.", "r²SCAN single point with band energies, 3 runs (bands at 22 k-points, cell with vacuum): from 66 s (90 atoms, 18 k-points) to 3.0 min (108 atoms, 8 k-points) on 16 vCPUs, summing to 5.8 min.", "r²SCAN single point with band energies, 2 runs (18 atoms, bands at 1 k-point): 9 s (32 k-points) and 9 s (48 k-points) on 4 vCPUs (Intel Xeon).", "HSE06 single point with band energies (18 atoms, 32 k-points, bands at 1 k-point): 27 s on 16 vCPUs (AMD EPYC).", "HSE06 single point, 3 runs (cell with vacuum): from 2.0 min (72 atoms, 3 k-points) to 4.3 min (72 atoms, 6 k-points) on 16 vCPUs (Intel Xeon), summing to 10 min.", "Together these used 21 vCPU-hours.", "These runs were for 5 cuts of its faces together."]}}